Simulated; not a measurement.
{"subject": "2H-MoTe₂ with Se on 2.08% of the Te sites (5.4×10²⁰ cm⁻³)", "series": ["Dopants on 2.08% of the Te sites of 2H-MoTe₂ (5.4×10²⁰ cm⁻³)", "Se on Te in 2H-MoTe₂"], "host": {"name": "2H-MoTe₂", "space_group": "P6_3/mmc", "conventional_vectors_ang": {"a": [3.542, 0.0, 0.0], "b": [-1.771, 3.068, 0.0], "c": [0.0, 0.0, 14.181]}, "about": "Its lattice was relaxed beforehand in our DFT code, with r²SCAN+rVV10. It's the bulk layered crystal, and not a monolayer. Where the cell has several layers, only one holds a dopant.", "conduction_edge_at": "0.58 of the way from Γ to K", "valence_edge_at": "Γ"}, "cell": {"about": "One neutral dopant in a periodic cell with the undoped lattice, so the dopants form an ordered array, all of them substitutional, with no pairs, clusters or compensating defects. It doesn't show whether so much can be dissolved, or how much of it would be active in a real sample. In particular, one neutral dopant can't form a negative DX centre by taking another's electron.", "formula": "Mo24Te47Se", "nearest_dopants_apart_ang": 12.3, "vectors_ang": [[0.0, 12.271, 0.0], [-10.627, 6.135, 0.0], [0.0, 0.0, 14.181]]}, "structure": {"method": "r²SCAN+rVV10 in VASP 6.6.1 (our patched build), on a k-mesh of 3×3×3, through Γ, with our own optimiser. PBEsol first relaxed 6 starts with no symmetry in a cell of 72 atoms: the dopant on its site, with its neighbours moved out or in, with a bond broken in either of two ways, and shaken. r²SCAN+rVV10 then relaxed the lowest few there, each with the symmetry that it nearly had, and the best once more with no symmetry and a bond stretched. A form with less symmetry is taken only if it's lower by about 0.03 eV. In r²SCAN+rVV10, a dopant whose valence differs from the replaced atom's began with a moment, and unless one is given lost it, or was lower without it. A hybrid's own relaxation, which wasn't run, might trap a carrier that this leaves free.", "site": "Te site, beside 3 Mo", "point_group": "3m", "keeps_the_site's_symmetry": true, "dopant's_move_ang": 0.22, "bonds_ang": ["Mo 2.547", "Mo 2.547", "Mo 2.547"], "the_replaced_atom's_bonds_ang": ["Mo 2.722", "Mo 2.722", "Mo 2.722"], "atoms_near_the_dopant_ang": ["Se 0.000 0.000 0.000", "Mo 0.000 1.989 1.590", "Mo -1.723 -0.995 1.590", "Mo 1.723 -0.995 1.590", "Te 0.000 0.000 3.448", "Te -1.753 3.042 -0.215", "Te 3.511 -0.003 -0.215", "Te 1.752 3.042 -0.215", "Te -1.758 -3.039 -0.215", "Te -3.511 -0.003 -0.215", "Te 1.758 -3.039 -0.215"]}, "lattice_strain": {"method": "r²SCAN+rVV10 in VASP 6.6.1 (our patched build): the doped cell's stress, less the undoped cell's and corrected for the plane waves' cutoff and the forces left on its atoms, over the host's stiffness. This is the strain that would free the cell, to first order, averaged over the dopant's orientations. It includes the free carriers' own effect. The bands below are at the undoped lattice, and the gap's further change is the undoped host's under this strain, in r²SCAN+rVV10.", "known_error": "Against measured lattices, for 17 dopants in Si, Ge, diamond, GaAs, GaSb and two oxides, the median error in the strain over the dopants' density was 0.25 Å³, or 9%, with every sign right, which passed our check. In those oxides, Nb's in SrTiO₃ was 1% too large, and Sn's in In₂O₃ 37% too small. It has no layered host.", "mean_linear_strain_percent": -0.115, "by_axis_percent": {"across c": -0.149, "along c": -0.047}, "linear_strain_over_the_dopants'_density_ang3": -2.12, "gap's_further_change_eV": 0.001}, "bands": {"method": "Each method is a self-consistent run in VASP 6.6.1 (our patched build) on the structure above, with a Gaussian smearing of 0.08 eV and no spin–orbit coupling. Our own script unfolds its orbitals by projecting them on the host's Bloch states. A doped cell's band edge is where most of the weight of the host's edge state has gone, so the dopant's own states may lie in the gap beyond it. Where the dopant splits degenerate states, an edge or valley is the mean of those that fold onto one k-point of the cell. Changes are from the same cell with no dopant, and an edge's own shift is against the mean potential at the cores of the host's atoms beyond the dopant's neighbours. A share on an atom is that of the weight within all the atoms' spheres. Carriers count as free where over half of their orbital (or 35%, if that gives a whole number of them) lies on the host's few states nearest the edge, or nearly all on its nearest dozen, and the edge itself holds some. Two filled orbitals that share one such state evenly count as one. The plane waves reach 330 eV, with the PAW files Mo_sv, Se_GW and Te_GW. The array folds host states near the conduction edge onto each other, and the dopant's self-consistent potential mixes them. The scattering potential is the root-mean-square matrix element between those that first become nearly level, about 0.02 eV from the edge and 0.59 Å⁻¹ apart, times the cell's volume. Where a second band is nearly level at the same wavevector, the mean includes the element with it too, which may be zero by symmetry. In the Born approximation the rate of scattering between them goes as its square. It isn't a mobility, and says nothing of scattering between other states. It's left out where the dopant mixes them strongly with further levels.", "known_error": "For 11 isovalent dopants in tetrahedral hosts and In₂O₃, HSE06's change of gap, with the lattice free, always had the measured sign, and a median error of 0.02 eV, or 18% (15 to 34% in the meta-GGAs). It missed our check on the differences between one host's dopants. In our tests on F in ZnO and Al in Si, a cutoff of 620 eV with finer grids moved the meta-GGAs' change of gap, Fermi level and mass by at most 1%. For Al in 54 atoms of Si, a finer k-mesh moved HSE06's by 3%, 1% and under 1%. The array's shape matters. For 147 dopants in two shapes of cell, scaled to one concentration, r²SCAN's change of gap differed by a median of 0.012 eV (28% of it), and for one in ten by over 0.04 eV, or more than its own size.", "HSE06, a screened hybrid": {"k_mesh": "2×2×2, shifted off Γ", "spin": "It was run without spin.", "outcome": "It gives no free carriers.", "undoped_gap_eV": 1.18, "gap_change_eV": 0.004, "conduction_edge": {"shift_eV": 0.01, "weight_kept_percent": 99, "on_the_dopant_percent": 0.4}, "valence_edge": {"shift_eV": 0.005, "weight_kept_percent": 100, "on_the_dopant_percent": 0.6}, "gap_between_the_cell's_filled_and_empty_bands_at_the_k_points_run_eV": 1.184, "next_valleys": [{"band": "conduction", "at": "K", "from_the_edge_when_undoped_eV": 0.176, "change_eV": -0.022}, {"band": "valence", "at": "K", "from_the_edge_when_undoped_eV": 0.052, "change_eV": 0.012}], "conduction_band_at_the_level_that_one_electron_for_each_dopant_would_reach": {"slope_over_the_undoped_band's": 0.99, "at_each_pair_of_k_points": [0.98, 0.99], "with_only_the_seven_nearest_put_down_to_the_array": 0.99, "with_the_array's_own_slowing": 0.98, "weight_kept_percent": 97, "on_the_dopant_percent": 0.4, "on_the_replaced_atom_when_undoped_percent": 0.5}, "scattering_potential_for_electrons_eV_ang3": 3.0}, "r²SCAN, a meta-GGA": {"k_mesh": "5×5×5, through Γ", "spin": "It was run without spin.", "outcome": "It gives no free carriers.", "undoped_gap_eV": 0.878, "gap_change_eV": 0.001, "conduction_edge": {"shift_eV": 0.007, "weight_kept_percent": 99, "on_the_dopant_percent": 0.4}, "valence_edge": {"shift_eV": 0.007, "weight_kept_percent": 100, "on_the_dopant_percent": 0.6}, "gap_between_the_cell's_filled_and_empty_bands_at_the_k_points_run_eV": 0.878, "next_valleys": [{"band": "conduction", "at": "K", "from_the_edge_when_undoped_eV": 0.139, "change_eV": -0.018}, {"band": "valence", "at": "K", "from_the_edge_when_undoped_eV": 0.071, "change_eV": 0.014}], "conduction_band_at_the_level_that_one_electron_for_each_dopant_would_reach": {"slope_over_the_undoped_band's": 0.99, "at_each_pair_of_k_points": [0.99, 0.99], "with_only_the_seven_nearest_put_down_to_the_array": 0.99, "with_the_array's_own_slowing": 0.97, "weight_kept_percent": 97, "on_the_dopant_percent": 0.4, "on_the_replaced_atom_when_undoped_percent": 0.5}, "scattering_potential_for_electrons_eV_ang3": 4.0}, "TASK, a meta-GGA made for band gaps": {"k_mesh": "5×5×5, through Γ", "spin": "It was run without spin.", "outcome": "It gives no free carriers.", "undoped_gap_eV": 1.085, "gap_change_eV": 0.001, "conduction_edge": {"shift_eV": 0.007, "weight_kept_percent": 94, "on_the_dopant_percent": 0.4}, "valence_edge": {"shift_eV": 0.007, "weight_kept_percent": 100, "on_the_dopant_percent": 0.6}, "gap_between_the_cell's_filled_and_empty_bands_at_the_k_points_run_eV": 1.072, "next_valleys": [{"band": "conduction", "at": "K", "from_the_edge_when_undoped_eV": 0.027, "change_eV": -0.018}, {"band": "valence", "at": "K", "from_the_edge_when_undoped_eV": 0.038, "change_eV": 0.015}]}, "LAK, a meta-GGA made for gaps and bonding": {"k_mesh": "5×5×5, through Γ", "spin": "It was run without spin.", "outcome": "It gives no free carriers.", "undoped_gap_eV": 0.942, "gap_change_eV": 0.0, "conduction_edge": {"shift_eV": 0.007, "weight_kept_percent": 99, "on_the_dopant_percent": 0.4}, "valence_edge": {"shift_eV": 0.007, "weight_kept_percent": 100, "on_the_dopant_percent": 0.6}, "gap_between_the_cell's_filled_and_empty_bands_at_the_k_points_run_eV": 0.941, "next_valleys": [{"band": "conduction", "at": "K", "from_the_edge_when_undoped_eV": 0.172, "change_eV": -0.018}, {"band": "valence", "at": "K", "from_the_edge_when_undoped_eV": 0.025, "change_eV": 0.015}], "conduction_band_at_the_level_that_one_electron_for_each_dopant_would_reach": {"slope_over_the_undoped_band's": 0.99, "at_each_pair_of_k_points": [0.99, 0.99], "with_only_the_seven_nearest_put_down_to_the_array": 0.99, "with_the_array's_own_slowing": 0.98, "weight_kept_percent": 98, "on_the_dopant_percent": 0.4, "on_the_replaced_atom_when_undoped_percent": 0.5}, "scattering_potential_for_electrons_eV_ang3": 6.0}, "agreement": "The methods agree on the number of free carriers. At the undoped lattice the gap changes by no more than 0.01 eV in HSE06, r²SCAN, TASK and LAK."}, "run_times": ["PBEsol relaxation of a doped cell in VASP, 6 runs (72 atoms): 967 to 2,238 s each on 8 vCPUs (AMD EPYC, Intel Xeon).", "r²SCAN+rVV10 relaxation of a doped cell in VASP, 2 runs (72 atoms): 1,763 to 5,122 s each on 32 vCPUs (AMD EPYC).", "r²SCAN+rVV10 stress of the doped cell in VASP (72 atoms): 2,731 s on 32 vCPUs (Intel Xeon).", "r²SCAN+rVV10 stress of the undoped cell in VASP (72 atoms): 1,830 s on 32 vCPUs (AMD EPYC).", "r²SCAN bands of the doped cell in VASP (72 atoms): 1,784 s on 32 vCPUs (Intel Xeon).", "r²SCAN bands of the undoped cell in VASP (72 atoms): 1,445 s on 32 vCPUs (Intel Xeon).", "TASK bands of the doped cell in VASP (72 atoms): 1,778 s on 32 vCPUs (AMD EPYC).", "TASK bands of the undoped cell in VASP (72 atoms): 1,427 s on 32 vCPUs (Intel Xeon).", "LAK bands of the doped cell in VASP (72 atoms): 2,101 s on 32 vCPUs (AMD EPYC).", "LAK bands of the undoped cell in VASP (72 atoms): 1,789 s on 32 vCPUs (AMD EPYC).", "HSE06 bands of the doped cell in VASP (72 atoms): 7,625 s on 32 vCPUs (AMD EPYC).", "HSE06 bands of the undoped cell in VASP (72 atoms): 11,011 s on 32 vCPUs (AMD EPYC)."]}